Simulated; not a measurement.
{"formula": "SrMn(PO4)2", "space_group": "P-3", "property": "phonon spectrum", "method": {"name": "harmonic phonons by finite displacements in r²SCAN+U", "program": "The DFT code for the forces and phonopy 4.13 for the interpolation, with our own scripts for the force constants and sums", "known_error": "In our tests of r²SCAN on magnetic insulators, mostly with a U, the highest optical frequency at Γ, without any longitudinal shift, was typically 1% from the measured one and at worst 35% (17 crystals), and the entropy, which lacks the spins' part, up to 22% too low (4)."}, "notes": ["The force constants are from frozen waves at 4 distinct wavevectors, on a superlattice that is at least 9 Å across.", "The LO–TO splitting is from Born charges and ε∞ found by perturbation theory with PBEsol+U, on the crystal as relaxed in PBEsol+U, with a U of 3.9 eV on Mn, so the longitudinal modes and the highest frequency are less sure than the rest.", "On a superlattice under 10 Å across the displacements may be off by 5% or more, since it has few of the long waves on which they rest.", "The sums over the modes are given whether or not the crystal survives to each temperature, and leave out anharmonicity, thermal expansion and the spins' part.", "An instability between the calculated wavevectors could be missed, as could a weak one to a uniform strain.", "The Debye temperature is that of a Debye spectrum with the same mean frequency, and can lie far from the usual one, which rests on the sound waves.", "The dispersion's lines are in the reciprocal axes of the conventional cell, and run from Γ up to the wave that doubles the primitive cell. A point with * is interpolated, which is least sure for the lowest branches, and can make a real mode imaginary. At ζ = 0 the longitudinal modes have their shift for that direction. On a superlattice under 10 Å across, a low mode with * can be off by half or more, as one was in our test of HfVGe.", "The remaining notes are on the crystal's structure and ground state.", "In our tests on oxides, the gap in r²SCAN with a U missed measured ones by 0.5 eV on average, and was about as often too wide as too narrow.", "r²SCAN+U can choose the wrong magnetic order, or give one to a crystal that really has none."], "caution": "The crystal's structure or ground state is in some doubt; see the notes after the results.", "values": {"has_imaginary_modes": false, "highest_frequency_cm-1": 1163, "optical_frequencies_at_gamma_cm-1": [89, 89, 117, 133, 133, 164, 164, 239, 268, 268, 312, 333, 333, 369, 434, 434, 438, 438, 471, 515, 527, 599, 599, 630, 630, 949, 949, 993, 999, 999, 1004, 1088, 1158], "frequencies_at_zone_boundary_cm-1": {"A": [70, 70, 71, 71, 83, 104, 104, 142, 218, 218, 220, 220, 247, 315, 351, 351, 368, 431, 431, 436, 436, 471, 527, 544, 597, 597, 632, 632, 949, 949, 999, 999, 1004, 1010, 1160, 1163], "M": [76, 89, 97, 111, 134, 145, 145, 185, 206, 214, 258, 262, 279, 293, 325, 330, 359, 393, 411, 428, 430, 488, 504, 513, 594, 625, 654, 666, 953, 971, 988, 996, 1002, 1100, 1113, 1136], "L": [78, 94, 101, 106, 136, 137, 163, 176, 203, 214, 258, 261, 285, 290, 315, 338, 359, 404, 407, 418, 430, 493, 501, 514, 597, 618, 652, 668, 953, 974, 989, 990, 1002, 1102, 1104, 1138]}, "dispersion_cm-1": {"(ζ, 0, 0)": {"ζ = 0": [0, 0, 0, 89, 102, 117, 133, 133, 164, 173, 239, 268, 268, 312, 333, 369, 373, 434, 438, 438, 466, 471, 515, 527, 599, 599, 630, 643, 949, 993, 999, 999, 1004, 1088, 1096, 1158], "ζ = 1/4*": [63, 69, 92, 105, 112, 134, 144, 158, 191, 203, 219, 257, 262, 314, 325, 357, 385, 410, 420, 435, 441, 476, 500, 524, 592, 620, 647, 654, 952, 969, 996, 1001, 1006, 1092, 1111, 1145], "ζ = 1/2": [76, 89, 97, 111, 134, 145, 145, 185, 206, 214, 258, 262, 279, 293, 325, 330, 359, 393, 411, 428, 430, 488, 504, 513, 594, 625, 654, 666, 953, 971, 988, 996, 1002, 1100, 1113, 1136]}, "(ζ, ζ, 0)": {"ζ = 0": [0, 0, 0, 89, 102, 117, 133, 133, 164, 173, 239, 268, 268, 312, 333, 369, 373, 434, 438, 438, 466, 471, 515, 527, 599, 599, 630, 643, 949, 993, 999, 999, 1004, 1088, 1096, 1158], "ζ = 1/3*": [65, 94, 94, 95, 161, 161, 186, 186, 218, 230, 230, 258, 280, 281, 281, 332, 409, 409, 410, 421, 421, 447, 507, 507, 602, 651, 651, 652, 966, 966, 969, 1010, 1010, 1106, 1106, 1122], "ζ = 1/2": [76, 89, 97, 111, 134, 145, 145, 185, 206, 214, 258, 262, 279, 293, 325, 330, 359, 393, 411, 428, 430, 488, 504, 513, 594, 625, 654, 666, 953, 971, 988, 996, 1002, 1100, 1113, 1136]}, "(0, 0, ζ)": {"ζ = 0": [0, 0, 0, 89, 89, 133, 133, 164, 164, 172, 239, 268, 268, 314, 333, 333, 369, 434, 434, 438, 438, 472, 527, 537, 599, 599, 630, 630, 949, 949, 999, 999, 1004, 1007, 1151, 1158], "ζ = 1/4*": [40, 40, 53, 85, 85, 116, 116, 159, 186, 186, 243, 251, 251, 314, 343, 343, 368, 433, 433, 437, 437, 472, 527, 541, 598, 598, 631, 631, 949, 949, 999, 999, 1004, 1008, 1155, 1161], "ζ = 1/2": [70, 70, 71, 71, 83, 104, 104, 142, 218, 218, 220, 220, 247, 315, 351, 351, 368, 431, 431, 436, 436, 471, 527, 544, 597, 597, 632, 632, 949, 949, 999, 999, 1004, 1010, 1160, 1163]}}, "density_of_states": {"bin_width_cm-1": 100, "percent_of_modes": [9, 16, 13, 10, 14, 6, 10, 0, 0, 9, 7, 6]}, "mean_frequency_cm-1": 484, "mean_frequency_by_element_cm-1": {"Sr": 97, "Mn": 356, "P": 632, "O": 511}, "debye_temperature_of_the_mean_frequency_K": 928, "widest_gap_cm-1": 278, "branch_groups": [{"branches": 24, "range_cm-1": [0, 544], "kinetic_energy_percent": {"O": 66, "Sr": 12, "P": 11, "Mn": 11}}, {"branches": 4, "range_cm-1": [589, 671], "kinetic_energy_percent": {"O": 64, "P": 27}}, {"branches": 8, "range_cm-1": [949, 1163], "kinetic_energy_percent": {"O": 72, "P": 28}}], "zero_point_energy_meV_per_atom": 90.0, "vibrational_free_energy_meV_per_atom": {"50 K": 90, "100 K": 88, "200 K": 80, "298 K": 66, "600 K": -9, "1000 K": -160}, "vibrational_entropy_J_per_K_mol_atoms": {"50 K": 1.2, "100 K": 4.3, "200 K": 11.0, "298 K": 16.8, "600 K": 30.2, "1000 K": 41.8}, "isochoric_heat_capacity_J_per_K_mol_atoms": {"50 K": 2.7, "100 K": 6.7, "200 K": 12.6, "298 K": 16.4, "600 K": 21.6, "1000 K": 23.6}, "isochoric_specific_heat_at_298_K_J_per_g_K": 0.59, "mean_on_site_force_constant_N_per_m": {"Sr": 58, "Mn": 505, "P": 965, "O": 346}, "rms_displacement_along_one_axis_at_298_K_Å": {"Sr": 0.105, "Mn": 0.063, "P": 0.067, "O": 0.094}, "rms_displacement_along_one_axis_at_0_K_Å": {"Sr": 0.046, "Mn": 0.035, "P": 0.039, "O": 0.058}, "rms_displacement_by_axis_at_298_K_Å": {"Sr": {"c": 0.099, "perpendicular to c": 0.108}, "Mn": {"c": 0.073, "perpendicular to c": 0.058}, "P": {"c": 0.076, "perpendicular to c": 0.063}, "O": {"c": 0.105, "perpendicular to c": 0.088}}}, "structure": {"cell": {"a": 4.75, "c": 7.247}, "sites": [["Sr", "1a", 0, 0, 0], ["Mn", "1b", 0, 0, 0.5], ["P", "2d", "1/3", "2/3", 0.2756], ["O", "2d", "1/3", "2/3", 0.067], ["O", "6g", 0.0504, 0.3358, 0.3415]], "relaxed_in": "r²SCAN+U (U = 1.7 eV on Mn)", "starting_structure": "a calculated one from the Alexandria database"}, "ground_state": {"method": "r²SCAN+U", "program": "dft", "energy_above_hull_meV_per_atom": 16, "magnetic_order": "ferromagnetic", "kind_of_order_is_decided_in_this_method": false}, "notes_on_the_results": {"notes": ["The optical frequencies at Γ are without the shift of the longitudinal modes, which takes none above the highest.", "The zone's boundary is listed only where a wave doubles the cell. The softest mode there has 51% of its kinetic energy on O, 27% on Mn and 22% on P, and moves the atoms mostly perpendicular to c.", "The forces are those of its calculated ferromagnetic order at 0 K.", "The remaining notes are on the crystal's structure and ground state.", "The crystal lies 16 meV per atom above another structure of this formula, one from OQMD in space group C2/m.", "The magnetic order is undecided, since the lowest states are too close to rank with confidence."]}, "run_times": {"this_property": ["r²SCAN+U single point (12 atoms, 192 k-points, spin-polarised): 33 s on 4 vCPUs (Intel Xeon).", "r²SCAN+U single point, 59 runs (spin-polarised): from 10 s (12 atoms, 192 k-points) to 83 s (24 atoms, 96 k-points) on 16 vCPUs, summing to 41 min.", "PBEsol+U single point, 2 runs (12 atoms, spin-polarised): 17 s (81 k-points) and 32 s (294 k-points) on 4 vCPUs (Intel Xeon).", "PBEsol+U relaxation (12 atoms, 81 k-points, spin-polarised, 7 steps): 20 s on 4 vCPUs (Intel Xeon).", "PBEsol+U single point with band energies, 2 runs (12 atoms, 294 k-points, spin-polarised): 9 s (bands at 52 k-points) and 17 s (bands at 91 k-points) on 16 vCPUs (Intel Xeon).", "PBEsol+U single point with band energies (12 atoms, 294 k-points, bands at 22 k-points, spin-polarised): 34 s on 4 vCPUs (Intel Xeon).", "PBEsol+U DFPT permittivity and Born charges with their ground state (12 atoms, 150 k-points, further k-points of its own for the field's response, spin-polarised): 40 s on 16 vCPUs (Intel Xeon).", "phonopy, phonon spectrum and thermal properties from given force constants (12 atoms): 15 s on 4 vCPUs (Intel Xeon).", "phonopy, phonon density of states from given force constants (12 atoms): 7 s on 4 vCPUs (Intel Xeon).", "phonopy, phonon dispersion from given force constants (12 atoms): 1 s on 4 vCPUs (Intel Xeon).", "Together these used 12 vCPU-hours."]}}